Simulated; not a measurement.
{"formula": "LaPtAl", "space_group": "P-62m", "property": "Bader charges", "method": {"name": "r²SCAN, with Bader's analysis of the density", "program": "our DFT code", "known_error": "In our tests on over 100 crystals, our DFT code's and VASP's mean charges of an element differed by 0.01 e in the median, and by about 0.3 e at most, in perchlorates, where our DFT code's match a calculation with all the electrons."}, "notes": ["Sites are numbered by element in the order of the structure's list, and are given only where an element's atoms differ by 0.05 e or more.", "A Bader charge is not an oxidation state: in a salt it's usually smaller, and in an alloy it also counts how the atoms share the space.", "Our own script averages the atoms' charges, and gives any maximum of the density on a bond between two like atoms of a non-metal or metalloid to those atoms.", "Electrons between the atoms, as in an electride, count as an atom's unless the density has a maximum there.", "The values leave out spin–orbit coupling."], "caution": "The crystal's structure or ground state is in some doubt; see the notes after the results.", "values": {"mean_charges_e": {"La": 1.46, "Pt": -2.48, "Al": 1.02}, "charges_of_unlike_sites_e": {"Pt1": -3.53, "Pt2": -1.96}, "mean_basin_volumes_Å3": {"La": 21.1, "Pt": 31.4, "Al": 13.1}}, "structure": {"cell": {"a": 7.322, "c": 4.235}, "sites": [["La", "3f", 0.4233, 0, 0], ["Pt", "1a", 0, 0, 0], ["Pt", "2d", "1/3", "2/3", 0.5], ["Al", "3g", 0.7769, 0, 0.5]], "relaxed_in": "r²SCAN", "starting_structure": "a calculated one from the Open Quantum Materials Database"}, "ground_state": {"method": "r²SCAN", "program": "our DFT code", "energy_above_hull_meV_per_atom": 13, "magnetic_order": "none"}, "notes_on_the_results": {"notes": ["The remaining notes are on the crystal's structure and ground state.", "The crystal lies 13 meV per atom above another structure of this formula, one from the Materials Project in space group Pnma."]}, "run_times": {"this_property": ["Our DFT code, r²SCAN single point with Bader charges (9 atoms, 588 k-points): 32 s on 4 vCPUs (AMD EPYC)."]}}